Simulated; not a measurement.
{"material": "amorphous Hf₂Nd₂O₇ on Si", "family": "amorphous insulators on silicon, germanium and other cubic channels", "design": {"channel": "Si", "host": "Hf", "guest": "Nd", "share": 0.5, "nitrogen": 0}, "what": "one periodic stack of amorphous Hf₂Nd₂O₇ and Si(001), with two interfaces", "formula": "Hf20Nd20O86Si88", "method": "A stack is periodic, with two abrupt interfaces on Si(001), and has no native oxide, interlayer, hydrogen or fixed charge. The insulator has just enough extra anions to take the electrons of the faces' cut bonds. The insulator was melted and quenched between the faces by the learned potential PET-MAD, with every mass set to 25 u, under restraints that keep the channel whole, its back bonds free of anions, the anions apart and the film unpolarised. Then r²SCAN relaxed it for up to about eight steps at one k-point, with the channel's inner planes held, and lined up the two sides by the potentials at their atoms. The insulator's edges are medians over 6 cells of the glass alone, which PET-MAD quenched and r²SCAN relaxed. They are from PBE0 with 1/ε∞ of exact exchange, in one snapshot of PET-MAD's zero-point and 300 K vibrations. The channel's edges are HSE06's at r²SCAN's lattice, with the valence edge raised as spin–orbit coupling raises r²SCAN's. The code is our DFT code, but for the channel's lattice and spin–orbit shift and the glass's ε∞, which are VASP's.", "check_against_measurements": {"summary": "This method failed its check, against internal photoemission from one group on 12 channels and photoemission from seven groups on silicon. Between channels, a change in the insulator's conduction edge over the channel's valence edge was 0.68 eV off (root mean square), where 0.5 was allowed and predicting no change gives 0.70. A change of insulator was 0.69 eV off for electrons, against 0.64, and 0.87 for holes, against 0.92. Without silica, both were about twice as far off as predicting no change. Against internal photoemission, the conduction edges of insulators other than silica lay 0.5 eV too low on silicon, on average, and 0.5 eV too high on germanium. Barriers for holes were 0.7 eV too high on average, and Al₂O₃'s and HfO₂'s on silicon 0.9 to 2.3 eV too high. Nine of the alloy channels weren't compared, SiGe among them. The channel's gap, which the barrier for electrons subtracts, is unchecked, as are the density, the permittivity and the bonds.", "properties": {}}, "known_limit": "Where our DFT code holds a lanthanide's 4f shell in the core, it uses pslibrary's PAW files with an added f projector. That projector was set by agreement with VASP, so a repeat in VASP isn't wholly independent.", "caveats": ["The potential feels no long-range field, and it sets where the ions near the interface end up, and so the interface's dipole. Melting eight pairs again in r²SCAN moved their mean barriers by up to 0.7 eV, and the standard errors leave that out.", "A stack has a gap if r²SCAN gives it over 0.3 eV at its one k-point. The others are averaged in, and the mean is unsound if they are the majority.", "The learned potential treated Nd as La. DFT has Nd with its 4f shell in the core, so the edges leave out any 4f levels.", "By our own rule, a cell is partly crystallised if its cations' strongest Bragg peak is over half a perfect crystal's. Glassy ones have 0.15 to 0.4 of it, and some lie between.", "The hybrid's gaps of these glasses can miss those of real films by about 2 eV either way. Silica's is 9.9 eV against a measured 8.9 (Afanas'ev and Stesmans, 2000)."], "against_photoemission": "This very pair wasn't compared. In the check's Al₂Hf₂O₇ on Si, the insulator's conduction edge over the channel's valence edge is 0.76 eV below one group's measured value, and the barrier for holes is 1.77 eV above one group's measured value. In the check's HfO₂ on Si, the insulator's conduction edge over the channel's valence edge is 0.65 eV below the median of 3 series of measurements (whose values span 0.1 eV), and the barrier for holes is 1.12 eV above the median of 6 series of measurements (whose values span 0.6 eV). In the check's Hf₀.₇Si₀.₃O₂ on Si, the insulator's conduction edge over the channel's valence edge is 0.37 eV below the median of 2 series of measurements (whose values span 0.5 eV), and the barrier for holes is 1.20 eV above the median of 2 series of measurements (whose values span 0.6 eV). In the check's Hf₀.₉Si₀.₁O₂ on Si, the insulator's conduction edge over the channel's valence edge is 0.25 eV below one group's measured value, and the barrier for holes is 0.63 eV above one group's measured value. This design may miss by another amount.", "this_stack": {"electron_barrier_ev": 1.832, "hole_barrier_ev": 2.701, "r2scan_gap_at_one_k_point_ev": 1.218}, "mean_of_all_stacks": {"electron_barrier_ev": 1.567, "hole_barrier_ev": 2.965, "percent_with_a_gap": 100.0}, "partly_crystallised": false, "strongest_bragg_peak_of_the_cations": 0.271, "mean_atom_of_the_channel_faces": {"bonds_to_insulator_anions": 2.0, "bonds_to_insulator_cations": 0.0, "bonds_along_the_face": 0.0, "share_with_under_four_bonds": 0.0}, "largest_force_left_ev_angstrom": 0.104, "quench_ps": 13.8, "structure_from_learned_potential": {"lattice_angstrom": [[10.88, 0.0, 0.0], [0.0, 10.88, 0.0], [0.0, 0.0, 31.078]], "sites_fractional": [["Si", 0.0303, 0.0175, 0.4373], ["Si", 0.2309, 0.2351, 0.4385], ["Si", 0.9845, 0.4721, 0.4408], ["Si", 0.2666, 0.7748, 0.434], ["Si", 0.473, 0.9789, 0.4338], ["Si", 0.7649, 0.2776, 0.4379], ["Si", 0.5344, 0.528, 0.4444], ["Si", 0.734, 0.7429, 0.4386], ["Si", 0.1225, 0.3724, 0.3934], ["Si", 0.3722, 0.1294, 0.3938], ["Si", 0.1288, 0.881, 0.3902], ["Si", 0.3801, 0.6222, 0.3974], ["Si", 0.6278, 0.3865, 0.3948], ["Si", 0.8721, 0.1223, 0.3981], ["Si", 0.6206, 0.8722, 0.3927], ["Si", 0.8796, 0.6263, 0.3986], ["Si", 0.9963, 0.2462, 0.3508], ["Si", 0.2538, 0.0048, 0.348], ["Si", 0.9991, 0.7496, 0.3513], ["Si", 0.2512, 0.5, 0.3518], ["Si", 0.5019, 0.2549, 0.3517], ["Si", 0.7496, 0.0003, 0.3515], ["Si", 0.4979, 0.7461, 0.3498], ["Si", 0.755, 0.5066, 0.3508], ["Si", 0.125, 0.125, 0.3063], ["Si", 0.375, 0.375, 0.3063], ["Si", 0.125, 0.625, 0.3063], ["Si", 0.375, 0.875, 0.3063], ["Si", 0.625, 0.125, 0.3063], ["Si", 0.875, 0.375, 0.3063], ["Si", 0.625, 0.625, 0.3063], ["Si", 0.875, 0.875, 0.3063], ["Si", 0.0, 0.0, 0.2626], ["Si", 0.25, 0.25, 0.2626], ["Si", 0.0, 0.5, 0.2626], ["Si", 0.25, 0.75, 0.2626], ["Si", 0.5, 0.0, 0.2626], ["Si", 0.75, 0.25, 0.2626], ["Si", 0.5, 0.5, 0.2626], ["Si", 0.75, 0.75, 0.2626], ["Si", 0.125, 0.375, 0.2188], ["Si", 0.375, 0.125, 0.2188], ["Si", 0.125, 0.875, 0.2188], ["Si", 0.375, 0.625, 0.2188], ["Si", 0.625, 0.375, 0.2188], ["Si", 0.875, 0.125, 0.2188], ["Si", 0.625, 0.875, 0.2188], ["Si", 0.875, 0.625, 0.2188], ["Si", 0.0, 0.25, 0.175], ["Si", 0.25, 0.0, 0.175], ["Si", 0.0, 0.75, 0.175], ["Si", 0.25, 0.5, 0.175], ["Si", 0.5, 0.25, 0.175], ["Si", 0.75, 0.0, 0.175], ["Si", 0.5, 0.75, 0.175], ["Si", 0.75, 0.5, 0.175], ["Si", 0.125, 0.125, 0.1313], ["Si", 0.375, 0.375, 0.1313], ["Si", 0.125, 0.625, 0.1313], ["Si", 0.375, 0.875, 0.1313], ["Si", 0.625, 0.125, 0.1313], ["Si", 0.875, 0.375, 0.1313], ["Si", 0.625, 0.625, 0.1313], ["Si", 0.875, 0.875, 0.1313], ["Si", 0.9988, 0.9994, 0.087], ["Si", 0.2525, 0.2443, 0.0869], ["Si", 0.9981, 0.4985, 0.0851], ["Si", 0.2482, 0.752, 0.087], ["Si", 0.4987, 0.9996, 0.0854], ["Si", 0.7491, 0.2496, 0.0866], ["Si", 0.499, 0.5009, 0.0893], ["Si", 0.7565, 0.7426, 0.087], ["Si", 0.1201, 0.3625, 0.0438], ["Si", 0.3713, 0.1198, 0.0388], ["Si", 0.123, 0.8745, 0.0422], ["Si", 0.3728, 0.622, 0.0455], ["Si", 0.6212, 0.3782, 0.0453], ["Si", 0.8678, 0.1182, 0.0423], ["Si", 0.6267, 0.8654, 0.0456], ["Si", 0.8711, 0.6157, 0.0374], ["Si", 0.0105, 0.2203, 0.9988], ["Si", 0.2217, 0.0147, 0.9942], ["Si", 0.9814, 0.7675, 0.9979], ["Si", 0.2615, 0.4788, 0.0048], ["Si", 0.4793, 0.2764, 0.0014], ["Si", 0.7604, 0.97, 0.9996], ["Si", 0.5196, 0.7241, 0.0031], ["Si", 0.716, 0.5085, 0.994], ["O", 0.1138, 0.1175, 0.9834], ["O", 0.699, 0.545, 0.6012], ["Hf", 0.7485, 0.9228, 0.7925], ["O", 0.2194, 0.6971, 0.8044], ["Nd", 0.2547, 0.2194, 0.7722], ["O", 0.6946, 0.3778, 0.6633], ["O", 0.058, 0.8898, 0.7595], ["Hf", 0.8774, 0.9078, 0.5291], ["O", 0.9133, 0.3194, 0.7751], ["O", 0.8447, 0.0948, 0.5277], ["O", 0.4053, 0.8981, 0.6516], ["O", 0.9653, 0.6062, 0.618], ["O", 0.0821, 0.463, 0.8383], ["Nd", 0.1961, 0.0795, 0.8788], ["O", 0.3749, 0.7451, 0.7297], ["Hf", 0.5453, 0.8995, 0.9139], ["O", 0.1029, 0.8415, 0.8655], ["O", 0.6861, 0.8003, 0.8922], ["O", 0.0923, 0.0355, 0.6847], ["Hf", 0.0491, 0.45, 0.7201], ["O", 0.1209, 0.1338, 0.4523], ["Hf", 0.905, 0.4595, 0.8188], ["O", 0.6151, 0.6199, 0.9834], ["O", 0.0994, 0.1463, 0.8144], ["O", 0.8732, 0.8731, 0.9854], ["O", 0.8339, 0.7666, 0.5692], ["O", 0.8568, 0.0553, 0.7635], ["Nd", 0.4447, 0.2019, 0.6766], ["O", 0.7754, 0.8162, 0.4818], ["O", 0.6346, 0.6387, 0.4581], ["O", 0.8772, 0.369, 0.454], ["O", 0.5844, 0.2953, 0.8594], ["O", 0.0159, 0.3871, 0.655], ["O", 0.2854, 0.2984, 0.4812], ["Hf", 0.0854, 0.2011, 0.6578], ["O", 0.256, 0.9607, 0.9468], ["O", 0.563, 0.5415, 0.8609], ["O", 0.6614, 0.7363, 0.7962], ["O", 0.8343, 0.918, 0.6472], ["O", 0.5806, 0.1911, 0.5632], ["Nd", 0.2603, 0.5213, 0.503], ["O", 0.9546, 0.6135, 0.7787], ["Hf", 0.0475, 0.7736, 0.8053], ["Hf", 0.8458, 0.4645, 0.6332], ["O", 0.3641, 0.8837, 0.4502], ["O", 0.0139, 0.8075, 0.6819], ["O", 0.7038, 0.0062, 0.9524], ["Hf", 0.7715, 0.6382, 0.7425], ["O", 0.0092, 0.9404, 0.4816], ["Nd", 0.6057, 0.8625, 0.6747], ["O", 0.3007, 0.6194, 0.5662], ["Hf", 0.9194, 0.1592, 0.8227], ["O", 0.8543, 0.5742, 0.8675], ["Hf", 0.5527, 0.5216, 0.6478], ["Nd", 0.7885, 0.1185, 0.617], ["O", 0.6302, 0.0896, 0.6739], ["Hf", 0.2532, 0.5201, 0.8207], ["Nd", 0.2271, 0.8792, 0.6956], ["Nd", 0.4329, 0.7873, 0.7992], ["O", 0.455, 0.4252, 0.6999], ["O", 0.2602, 0.2261, 0.6348], ["Hf", 0.654, 0.0937, 0.5179], ["O", 0.8721, 0.8279, 0.8289], ["Hf", 0.5446, 0.4204, 0.8084], ["O", 0.8797, 0.3113, 0.86], ["Nd", 0.9095, 0.8841, 0.9018], ["O", 0.1995, 0.5378, 0.9624], ["Hf", 0.3691, 0.7577, 0.6089], ["Nd", 0.2132, 0.9018, 0.5316], ["Nd", 0.6291, 0.745, 0.5501], ["Nd", 0.0218, 0.2437, 0.537], ["Nd", 0.6433, 0.398, 0.5504], ["O", 0.3709, 0.3813, 0.9874], ["O", 0.3391, 0.0915, 0.7215], ["O", 0.9505, 0.2755, 0.9553], ["O", 0.7451, 0.4337, 0.9509], ["O", 0.7446, 0.0757, 0.8355], ["O", 0.7217, 0.5021, 0.79], ["O", 0.8366, 0.3447, 0.5832], ["O", 0.1645, 0.569, 0.6937], ["O", 0.1812, 0.3815, 0.5597], ["O", 0.2015, 0.1066, 0.5418], ["Hf", 0.5436, 0.1247, 0.8278], ["O", 0.4931, 0.4816, 0.492], ["O", 0.569, 0.9675, 0.7893], ["O", 0.035, 0.7433, 0.9496], ["O", 0.4866, 0.4065, 0.6017], ["O", 0.3685, 0.3695, 0.8274], ["O", 0.5703, 0.257, 0.7754], ["O", 0.5384, 0.2508, 0.9544], ["O", 0.692, 0.2505, 0.4828], ["O", 0.1116, 0.2788, 0.7178], ["O", 0.789, 0.8322, 0.7338], ["O", 0.8691, 0.5117, 0.7062], ["Nd", 0.3397, 0.2397, 0.5627], ["O", 0.1809, 0.7808, 0.6185], ["Hf", 0.6998, 0.6542, 0.8533], ["O", 0.4608, 0.7994, 0.9623], ["Nd", 0.1753, 0.5272, 0.6178], ["O", 0.2192, 0.2827, 0.9042], ["O", 0.9659, 0.0746, 0.8802], ["O", 0.6895, 0.9462, 0.5546], ["O", 0.6413, 0.6365, 0.6988], ["O", 0.2871, 0.5557, 0.8831], ["Nd", 0.4117, 0.3812, 0.9049], ["Hf", 0.9319, 0.9606, 0.7065], ["Hf", 0.341, 0.5623, 0.7202], ["O", 0.4186, 0.8286, 0.8758], ["O", 0.3756, 0.6037, 0.6541], ["O", 0.4294, 0.5598, 0.7831], ["O", 0.3617, 0.1012, 0.8267], ["O", 0.2088, 0.7282, 0.479], ["O", 0.0227, 0.9047, 0.5685], ["O", 0.4171, 0.8443, 0.5554], ["Hf", 0.9722, 0.7918, 0.619], ["O", 0.8881, 0.1493, 0.6822], ["O", 0.0514, 0.497, 0.4856], ["Nd", 0.7337, 0.2354, 0.918], ["O", 0.5293, 0.0307, 0.4783], ["Nd", 0.2483, 0.7413, 0.9203], ["Nd", 0.0661, 0.4178, 0.9143], ["Nd", 0.7528, 0.2577, 0.7249], ["O", 0.2144, 0.4542, 0.7598], ["O", 0.9979, 0.1629, 0.6027], ["O", 0.5388, 0.0625, 0.8891], ["O", 0.5554, 0.7192, 0.6194]]}, "structure_after_r2scan": {"lattice_angstrom": [[10.88, 0.0, 0.0], [0.0, 10.88, 0.0], [0.0, 0.0, 31.078]], "sites_fractional": [["Si", 0.0335, 0.0191, 0.4386], ["Si", 0.231, 0.2383, 0.4399], ["Si", 0.9893, 0.4745, 0.4404], ["Si", 0.2705, 0.7753, 0.4351], ["Si", 0.476, 0.9794, 0.4344], ["Si", 0.7692, 0.2818, 0.4387], ["Si", 0.5332, 0.5305, 0.4458], ["Si", 0.7342, 0.7437, 0.44], ["Si", 0.1243, 0.3731, 0.3932], ["Si", 0.3736, 0.1311, 0.3954], ["Si", 0.1312, 0.8817, 0.3914], ["Si", 0.3817, 0.6237, 0.3978], ["Si", 0.6284, 0.3881, 0.3962], ["Si", 0.8727, 0.1222, 0.3994], ["Si", 0.6221, 0.8723, 0.3933], ["Si", 0.8808, 0.6286, 0.3995], ["Si", 0.9969, 0.246, 0.3511], ["Si", 0.2554, 0.0058, 0.3487], ["Si", 0.0005, 0.7512, 0.3515], ["Si", 0.2524, 0.5008, 0.3517], ["Si", 0.5028, 0.2558, 0.3522], ["Si", 0.7505, 0.001, 0.3517], ["Si", 0.4994, 0.7467, 0.3499], ["Si", 0.7553, 0.5076, 0.3513], ["Si", 0.125, 0.125, 0.3063], ["Si", 0.375, 0.375, 0.3063], ["Si", 0.125, 0.625, 0.3063], ["Si", 0.375, 0.875, 0.3063], ["Si", 0.625, 0.125, 0.3063], ["Si", 0.875, 0.375, 0.3063], ["Si", 0.625, 0.625, 0.3063], ["Si", 0.875, 0.875, 0.3063], ["Si", 0.0, 0.0, 0.2626], ["Si", 0.25, 0.25, 0.2626], ["Si", 0.0, 0.5, 0.2626], ["Si", 0.25, 0.75, 0.2626], ["Si", 0.5, 0.0, 0.2626], ["Si", 0.75, 0.25, 0.2626], ["Si", 0.5, 0.5, 0.2626], ["Si", 0.75, 0.75, 0.2626], ["Si", 0.125, 0.375, 0.2188], ["Si", 0.375, 0.125, 0.2188], ["Si", 0.125, 0.875, 0.2188], ["Si", 0.375, 0.625, 0.2188], ["Si", 0.625, 0.375, 0.2188], ["Si", 0.875, 0.125, 0.2188], ["Si", 0.625, 0.875, 0.2188], ["Si", 0.875, 0.625, 0.2188], ["Si", 0.0, 0.25, 0.175], ["Si", 0.25, 0.0, 0.175], ["Si", 0.0, 0.75, 0.175], ["Si", 0.25, 0.5, 0.175], ["Si", 0.5, 0.25, 0.175], ["Si", 0.75, 0.0, 0.175], ["Si", 0.5, 0.75, 0.175], ["Si", 0.75, 0.5, 0.175], ["Si", 0.125, 0.125, 0.1313], ["Si", 0.375, 0.375, 0.1313], ["Si", 0.125, 0.625, 0.1313], ["Si", 0.375, 0.875, 0.1313], ["Si", 0.625, 0.125, 0.1313], ["Si", 0.875, 0.375, 0.1313], ["Si", 0.625, 0.625, 0.1313], ["Si", 0.875, 0.875, 0.1313], ["Si", 0.0004, 0.9991, 0.0871], ["Si", 0.2524, 0.2443, 0.0864], ["Si", 0.9988, 0.4982, 0.0848], ["Si", 0.2488, 0.7517, 0.0872], ["Si", 0.4987, 0.0004, 0.0846], ["Si", 0.7492, 0.2498, 0.0868], ["Si", 0.4994, 0.5002, 0.0896], ["Si", 0.7547, 0.7454, 0.0858], ["Si", 0.1223, 0.3639, 0.043], ["Si", 0.3713, 0.1212, 0.0374], ["Si", 0.1248, 0.8738, 0.0419], ["Si", 0.3738, 0.6224, 0.046], ["Si", 0.6209, 0.3775, 0.0454], ["Si", 0.872, 0.1219, 0.0428], ["Si", 0.6268, 0.8709, 0.0425], ["Si", 0.8718, 0.6162, 0.0371], ["Si", 0.014, 0.2213, 0.9974], ["Si", 0.2219, 0.0122, 0.9932], ["Si", 0.9831, 0.768, 0.9978], ["Si", 0.2637, 0.4815, 0.0041], ["Si", 0.4794, 0.2798, 0.0002], ["Si", 0.7693, 0.9779, 0.9983], ["Si", 0.5185, 0.7222, 0.0026], ["Si", 0.7161, 0.5072, 0.9949], ["O", 0.1132, 0.1142, 0.9825], ["O", 0.704, 0.5405, 0.6007], ["Hf", 0.7479, 0.9159, 0.7934], ["O", 0.2234, 0.6924, 0.8095], ["Nd", 0.255, 0.2156, 0.7747], ["O", 0.7007, 0.3721, 0.6632], ["O", 0.0654, 0.8861, 0.7607], ["Hf", 0.8841, 0.9062, 0.5302], ["O", 0.9308, 0.3351, 0.7682], ["O", 0.8529, 0.0934, 0.5266], ["O", 0.4108, 0.89, 0.6564], ["O", 0.9724, 0.6025, 0.6177], ["O", 0.0852, 0.4573, 0.8402], ["Nd", 0.1965, 0.0725, 0.8786], ["O", 0.3596, 0.7332, 0.7316], ["Hf", 0.536, 0.8834, 0.9115], ["O", 0.1046, 0.8416, 0.8678], ["O", 0.688, 0.7931, 0.8945], ["O", 0.0915, 0.0281, 0.6828], ["Hf", 0.0514, 0.432, 0.7195], ["O", 0.1189, 0.1392, 0.4544], ["Hf", 0.9111, 0.457, 0.8181], ["O", 0.6153, 0.6186, 0.9835], ["O", 0.0996, 0.1458, 0.8155], ["O", 0.8756, 0.8732, 0.9852], ["O", 0.8354, 0.7691, 0.572], ["O", 0.8581, 0.0521, 0.7653], ["Nd", 0.4448, 0.1872, 0.6797], ["O", 0.7763, 0.8158, 0.484], ["O", 0.6348, 0.6403, 0.46], ["O", 0.8825, 0.3721, 0.4542], ["O", 0.5858, 0.2848, 0.8603], ["O", 0.0202, 0.3772, 0.654], ["O", 0.2841, 0.3022, 0.483], ["Hf", 0.0959, 0.1927, 0.6559], ["O", 0.2552, 0.9558, 0.9456], ["O", 0.5666, 0.5298, 0.8615], ["O", 0.6652, 0.728, 0.7983], ["O", 0.836, 0.9196, 0.6473], ["O", 0.5814, 0.1935, 0.5621], ["Nd", 0.2598, 0.5195, 0.5066], ["O", 0.9528, 0.6177, 0.7805], ["Hf", 0.0508, 0.7718, 0.8069], ["Hf", 0.851, 0.459, 0.6317], ["O", 0.3657, 0.8866, 0.452], ["O", 0.0087, 0.8019, 0.6839], ["O", 0.7309, 0.0254, 0.9504], ["Hf", 0.7757, 0.6321, 0.7414], ["O", 0.017, 0.9391, 0.4827], ["Nd", 0.6201, 0.8605, 0.6726], ["O", 0.2904, 0.6294, 0.5675], ["Hf", 0.9199, 0.1459, 0.825], ["O", 0.857, 0.5689, 0.8672], ["Hf", 0.5568, 0.5132, 0.6469], ["Nd", 0.7881, 0.1227, 0.6187], ["O", 0.628, 0.0821, 0.6716], ["Hf", 0.2569, 0.5136, 0.8216], ["Nd", 0.2254, 0.8728, 0.697], ["Nd", 0.4393, 0.7713, 0.7971], ["O", 0.4568, 0.411, 0.6987], ["O", 0.2729, 0.2079, 0.6339], ["Hf", 0.662, 0.0961, 0.518], ["O", 0.8762, 0.8278, 0.8302], ["Hf", 0.5511, 0.411, 0.8084], ["O", 0.8709, 0.3032, 0.855], ["Nd", 0.907, 0.8824, 0.9028], ["O", 0.195, 0.5441, 0.9632], ["Hf", 0.3743, 0.7561, 0.6122], ["Nd", 0.2212, 0.8932, 0.5327], ["Nd", 0.6315, 0.7552, 0.5515], ["Nd", 0.0351, 0.2278, 0.5378], ["Nd", 0.6467, 0.3956, 0.5499], ["O", 0.3739, 0.387, 0.9845], ["O", 0.3364, 0.0838, 0.7259], ["O", 0.9565, 0.2777, 0.9534], ["O", 0.7456, 0.4307, 0.952], ["O", 0.7434, 0.0632, 0.8375], ["O", 0.7246, 0.4924, 0.7877], ["O", 0.8364, 0.3355, 0.5833], ["O", 0.1691, 0.5548, 0.6937], ["O", 0.1851, 0.3784, 0.5625], ["O", 0.2101, 0.0999, 0.5418], ["Hf", 0.5443, 0.1137, 0.8292], ["O", 0.4913, 0.4852, 0.4938], ["O", 0.566, 0.9546, 0.7915], ["O", 0.0351, 0.7467, 0.9488], ["O", 0.4887, 0.4086, 0.5987], ["O", 0.3728, 0.3615, 0.8264], ["O", 0.5829, 0.2483, 0.7757], ["O", 0.541, 0.251, 0.9537], ["O", 0.6978, 0.2559, 0.4845], ["O", 0.1284, 0.268, 0.7154], ["O", 0.7835, 0.8312, 0.7333], ["O", 0.8727, 0.5096, 0.7041], ["Nd", 0.3454, 0.2394, 0.5642], ["O", 0.1859, 0.78, 0.625], ["Hf", 0.7012, 0.6463, 0.8554], ["O", 0.4525, 0.7883, 0.9608], ["Nd", 0.1763, 0.5291, 0.619], ["O", 0.2271, 0.2702, 0.905], ["O", 0.9679, 0.0704, 0.8815], ["O", 0.697, 0.9535, 0.5582], ["O", 0.6417, 0.6324, 0.6991], ["O", 0.2856, 0.5404, 0.8854], ["Nd", 0.4169, 0.3677, 0.9027], ["Hf", 0.9317, 0.9605, 0.7067], ["Hf", 0.3419, 0.5505, 0.7197], ["O", 0.4162, 0.8126, 0.873], ["O", 0.3801, 0.5955, 0.654], ["O", 0.4341, 0.5513, 0.7831], ["O", 0.3614, 0.0992, 0.829], ["O", 0.2185, 0.7253, 0.4806], ["O", 0.0339, 0.8912, 0.5679], ["O", 0.4213, 0.8466, 0.5588], ["Hf", 0.9771, 0.7881, 0.6201], ["O", 0.8874, 0.1488, 0.6839], ["O", 0.059, 0.5011, 0.4847], ["Nd", 0.7381, 0.2371, 0.9186], ["O", 0.5413, 0.0273, 0.4782], ["Nd", 0.241, 0.7362, 0.9178], ["Nd", 0.0847, 0.4134, 0.9144], ["Nd", 0.7604, 0.2659, 0.7255], ["O", 0.2143, 0.4451, 0.7614], ["O", 0.001, 0.1517, 0.6029], ["O", 0.5357, 0.0487, 0.89], ["O", 0.5608, 0.7155, 0.6193]]}, "definitions": "The barrier for holes is the channel's valence edge less the insulator's, and that for electrons is the insulator's conduction edge less the channel's. By our own rule, the glass's valence edge passes over one filled level for every 20 anions, which in oxides usually puts it 0.2 to 0.7 eV under the highest, and with nitrogen can put it further. Its conduction edge passes over up to as many empty levels that are spread over fewer than ten atoms.", "run_times": ["r²SCAN and HSE06 on the channel's crystal in our DFT code (8 atoms): 26 s on 16 vCPUs (Intel Xeon).", "melt, quench and vibrations of the glass with PET-MAD, 6 runs (99 atoms): 936 to 2,551 s each on 4 vCPUs (AMD EPYC, Intel Xeon).", "r²SCAN relaxation of the glass in our DFT code, 6 runs (99 atoms): 188 to 785 s each on 16 vCPUs (AMD EPYC, Intel Xeon).", "levels of the glass in our DFT code, once with HSE06 and twice with dielectric-dependent PBE0, 6 runs (99 atoms): 411 to 823 s each on 16 vCPUs (AMD EPYC, Intel Xeon).", "melt and quench of the insulator on the channel with PET-MAD, 10 runs (214 atoms): 956 to 1,427 s each on 16 vCPUs (AMD EPYC).", "r²SCAN relaxation of the stack in our DFT code, 10 runs (214 atoms): 167 to 447 s each on 16 vCPUs (AMD EPYC, Intel Xeon)."]}